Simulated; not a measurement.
{"formula": "CaRh2Sn2", "space_group": "P4/nmm", "property": "optical response and colour of a metal", "method": {"name": "r²SCAN", "program": "dft", "known_error": "In our tests on 21 metals, its reflectance near 633 nm missed the measured one by 4 percentage points in the median, but by 19 to 28 in copper, TiN and AuAl₂, and in an earlier test by 38 in VN."}, "notes": ["The spectrum is that of independent particles, without local fields or spin–orbit coupling. The free electrons' damping isn't calculated, but taken as 0.1 eV. The transitions between bands are smeared by 0.1 eV, and their lifetimes, which would smooth peaks and dips, are left out.", "A reflectance is a flat surface's at normal incidence, and the colour is that of its mirror reflection in daylight. They and ε are means over polarisations. The film is free-standing and has that mean ε, and the sunlight is AM1.5G. The sphere is far smaller than the wavelength, and a value for a range is a mean over photon energy.", "The lowest plasmon is taken as the first energy at which ε₁ rises through zero with an ε₂ under 2, or under 5 if that zero is sharp. The strongest peak of energy loss can lie far higher. Over 8 eV ε₁ often grazes zero, so the plasmon can be many eV wide, and another zero could have counted. Its energy hasn't been tested against measurement."], "structure": {"origin_choice": 2, "cell": {"a": 4.451, "c": 10.752}, "sites": [["Ca", "2c", 0.25, 0.25, 0.2426], ["Rh", "2a", 0.75, 0.25, 0], ["Rh", "2c", 0.25, 0.25, 0.6324], ["Sn", "2b", 0.75, 0.25, 0.5], ["Sn", "2c", 0.25, 0.25, 0.8729]], "relaxed_in": "r²SCAN", "starting_structure": "a calculated one from the Alexandria database"}, "values": {"unscreened_plasma_energy_of_free_electrons_eV": 3.82, "least_unscreened_plasma_energy_over_polarisations_eV": 2.78, "polarisation_of_plasmon_and_onset": "across c", "lowest_plasmon_eV": 12.29, "interband_onset_eV": null, "reflectance_percent": {"450 nm": 45, "550 nm": 55, "633 nm": 62, "650 nm": 64}, "permittivity_at_633_nm": {"ε1": -7.0, "ε2": 11}, "interband_ε2": {"0.5 eV": 99, "0.75 eV": 50, "1 eV": 38, "1.25 eV": 28, "1.5 eV": 21, "2 eV": 11, "3 eV": 7.7, "5 eV": 5.6}, "plasmonic_quality_−ε1/ε2_at_633_nm": 0.63, "colour_CIELAB": {"L*": 79, "a*": 0, "b*": 9, "C*": 9}, "sunlight_absorbed_by_an_opaque_piece_percent": 37, "daylight_through_a_10_nm_film_percent": 37, "width_of_hyperbolic_range_eV": 0.0, "absorption_of_a_small_sphere_in_water_um2_per_um3": {"400 to 700 nm": 28, "700 to 1350 nm": 5.1}, "mean_interband_ε2_from_800_to_2500_nm": 43}, "ground_state": {"method": "r²SCAN", "program": "dft", "energy_above_hull_meV_per_atom": 0, "magnetic_order": "none"}, "notes_on_the_results": {"notes": ["The free electrons' plasma energy is 3.82 eV (4.2 across c and 2.8 along c). The plasmon is given for light polarised across c, where the crystal conducts best. That polarisation's ε₁ first rises through zero at 3.68 eV, but with an ε₂ of 5.2 that is too damped to count as a plasmon. The lowest zero that is sharp, or has little loss, is the plasmon at 12.29 eV.", "For light polarised across c, the ε₂ of the transitions between bands is already over 1 at 0.3 eV, the lowest energy that is looked at, so no onset is given. A clear window, in which it stays under 1 just above the plasmon, is looked for only where the plasmon lies under 5 eV.", "At 633 nm, by axis, ε is −6.0 + 13i across c and −9.1 + 7.4i along c. Depending on the polarisation, it reflects 58% across c and 69% along c, a contrast of 11 points.", "The absorption of a small sphere of it in water has no strong, clear peak between 0.5 and 5 eV, but rises to 60 μm² per μm³ by 5 eV. The sphere's plasmon needs ε₁ near −3.5 and a small ε₂.", "From 4.76 eV to 5.66 eV, ε₁ is negative for one polarisation and positive for another, and that is the widest of several such stretches. But to count as hyperbolic it has to be larger in size than ε₂ in both, and no such range is 0.05 eV wide. Within that stretch it comes nearest at 5.24 eV, where ε is 2.4 + 5.6i across c and −1.2 + 5.2i along c."]}, "run_times": {"this_property": ["r²SCAN single point with independent-particle optics (10 atoms, 294 k-points, 147-point k-mesh for the optics, 167 bands, k·p interpolation between the k-points): 73 s on 4 vCPUs (AMD EPYC)."]}}